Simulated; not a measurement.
{"formula": "AgBiW2O8", "space_group": "I-4", "property": "effective masses", "method": {"name": "r²SCAN without spin–orbit coupling or phonons, as the bare bands' conductivity masses, averaged over each edge's carriers at 300 K", "program": "The DFT code and BoltzTraP2 26.3.1"}, "notes": ["A carrier's mass is the harmonic mean over directions.", "The distance to the next band is the least at one k-point, among the states within 0.1 eV of the edge.", "Spin–orbit coupling on its heavy atoms can change the masses markedly.", "Coordinates of k are in the reciprocal axes of the conventional cell.", "The remaining notes are on the crystal's structure and ground state.", "r²SCAN puts Cu's and Ag's filled d levels too high, so such a compound's gap is typically 0.8 to 1.5 eV too narrow, and can close.", "With spin–orbit coupling a gap in r²SCAN is usually too narrow, so it needn't be nearer the real one than the gap without."], "caution": "Some of these results are doubtful; see the notes after them.", "values": {"electron_mass_mₑ": 1.3, "electron_masses_by_direction_mₑ": {"in the ab plane": 0.89, "along c": 26}, "electron_density_of_states_mass_mₑ": 4.9, "effective_density_of_conduction_states_at_300_K_per_cm3": 2.8e+20, "conduction_bottom_at": "near k = (0.49, 0.03, 0)", "distance_to_the_next_conduction_band_eV": 0.71, "hole_mass_mₑ": 12, "hole_masses_by_direction_mₑ": {"in the ab plane": 9.4, "along c": 27}, "hole_density_of_states_mass_mₑ": 20, "effective_density_of_valence_states_at_300_K_per_cm3": 2.2e+21, "valence_top_at": "zone-boundary point k = (0, 0, 1)", "distance_to_the_next_valence_band_eV": 0.04}, "structure": {"cell": {"a": 5.311, "c": 11.467}, "sites": [["Ag", "2a", 0, 0, 0], ["Bi", "2c", 0, 0.5, 0.25], ["W", "2b", 0, 0, 0.5], ["W", "2d", 0, 0.5, 0.75], ["O", "8g", 0.1457, 0.237, 0.4116], ["O", "8g", 0.1592, 0.7371, 0.8331]], "relaxed_in": "r²SCAN", "starting_structure": "a calculated one from the Open Quantum Materials Database"}, "ground_state": {"method": "r²SCAN", "program": "dft", "energy_above_hull_meV_per_atom": 11, "magnetic_order": "none"}, "notes_on_the_results": {"notes": ["The remaining notes are on the crystal's structure and ground state.", "The crystal lies 11 meV per atom above another structure of this formula, one from the Materials Project in space group C2/m."], "on_the_method": {"known_error": "We have no test on bands as narrow as its holes', whose masses depend strongly on the functional, and whose real carriers often hop as small polarons."}}, "run_times": {"this_property": ["r²SCAN single point with band energies, 2 runs (12 atoms, 75 k-points): 10 s (bands at 2 k-points) and 18 s (bands at 67 k-points) on 4 vCPUs (AMD EPYC).", "r²SCAN single point with band energies, 4 runs (12 atoms, 75 k-points): from 12 s (bands at 247 k-points) to 22 s (bands at 320 k-points) on 16 vCPUs (AMD EPYC), summing to 71 s.", "BoltzTraP2, band interpolation and Boltzmann transport (12 atoms, 5 bands, 567 irreducible k-points): 11 s on 4 vCPUs (AMD EPYC).", "Together these used 22 vCPU-minutes."]}}